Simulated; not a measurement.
{"series": "Zr(cyclo[CCHCHCHCH])*, on the clean faces of conductors", "what_changes": "the face", "about": "These values are gathered from the members' own records, and the series may have further members that aren't given here. A pair of members is compared in the methods that have both. The methods disagree on it if two put it in opposite orders, each by more than any stated margin, and it's otherwise too close to tell if one is within that margin. Signs are counted likewise. A percentage is null where the mean size is within the margin. Agreement between methods doesn't show that they're right.", "quantities": [{"quantity": "the energy of Zr(solid) + 5 CH4(g) → Zr(cyclo[CCHCHCHCH])* + 8 H2(g), in eV", "methods_and_checks": ["Plane-wave PAW DFT. rev-vdW-DF2 made the structures and vibrations, from starts that learned potentials proposed, and r²SCAN+rVV10, optB88-vdW and RPBE are single points on those structures. optB88-vdW is close kin to rev-vdW-DF2, so their agreement shows little, and RPBE has no dispersion, so it binds large fragments too weakly. A star marks what is adsorbed. Each fragment is alone in its cell on a clean face, where a film that grows is crowded and rough. Energies are electronic, with no zero-point energy unless they say so. Against 9 binding energies of H, O and small molecules on Ru, Rh and Ir, derived from measurements, the mean absolute error was 0.33 eV (29% of the mean size) in rev-vdW-DF2, 0.49 (43%) in r²SCAN+rVV10, 0.33 (29%) in optB88-vdW and 0.29 (25%) in RPBE. In rev-vdW-DF2, all of them were too strong. RPBE's error is mostly that of NH₃ and two alkanes, which it binds too weakly or not at all. In rev-vdW-DF2, 7 differences between them of over 0.2 eV (0.61 on average) were 25% off, and 100% had the right sign. So rev-vdW-DF2 missed our pass mark (0.2 eV and 25%, with differences under 50% off and 85% right in sign). Trends between faces are barely tested. No measured case had a halogen, a precursor or a large ligand, or was on Mo or a compound. In all 26 whole reactions that were checked against tabulated enthalpies (of metal halides, carbonyls and RuO₄), all four methods put the way from the gaseous precursor to the film too far uphill, by a mean 1.6 to 1.9 eV a molecule (47% to 57% of the mean size). Their spread doesn't show this error, and how it's shared among the steps is unknown."], "members": [{"member": "D0₂₃-ZrAl₃(110)", "rev-vdW-DF2": 4.29, "r²SCAN+rVV10": 4.87, "optB88-vdW": 4.27, "RPBE": 5.38}, {"member": "ZrSi₂(021)", "rev-vdW-DF2": 3.63, "r²SCAN+rVV10": 4.19, "optB88-vdW": 3.69, "RPBE": 5.14}], "agreement": {"margin": 0.05, "all methods but RPBE": {"on_each_member's_sign": {"agree": 2, "disagree": 0}, "on_each_pair's_order": {"agree": 1, "disagree": 0}}, "all methods": {"on_each_member's_sign": {"agree": 2, "disagree": 0}, "on_each_pair's_order": {"agree": 1, "disagree": 0}}, "r²SCAN+rVV10 against rev-vdW-DF2": {"on_each_member's_sign": {"agree": 2, "disagree": 0}, "on_each_pair's_order": {"agree": 1, "disagree": 0}, "mean_difference": 0.57, "mean_absolute_difference_as_percent_of_the_mean_size": 14.4, "mean_absolute_difference_in_changes_between_members_as_percent_of_their_mean_size": 3.0}, "optB88-vdW against rev-vdW-DF2": {"on_each_member's_sign": {"agree": 2, "disagree": 0}, "on_each_pair's_order": {"agree": 1, "disagree": 0}, "mean_difference": 0.02, "mean_absolute_difference_as_percent_of_the_mean_size": 1.0, "mean_absolute_difference_in_changes_between_members_as_percent_of_their_mean_size": 12.1}, "RPBE against rev-vdW-DF2": {"on_each_member's_sign": {"agree": 2, "disagree": 0}, "on_each_pair's_order": {"agree": 1, "disagree": 0}, "mean_difference": 1.3, "mean_absolute_difference_as_percent_of_the_mean_size": 32.8, "mean_absolute_difference_in_changes_between_members_as_percent_of_their_mean_size": 63.6}}}]}